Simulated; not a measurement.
{"formula": "RbUCl4", "space_group": "C2/c", "property": "magnetic ordering temperature, exchange couplings and magnons", "method": {"name": "r²SCAN+U (U = 1 eV on uranium) fit to collinear orders' energies, with a classical Monte Carlo", "program": "The DFT code and UppASD 6.0.2", "known_error": "Our tests had too few crystals with such spins to give its error."}, "notes": ["These values belong to the calculated collinear order, which may well not be the real one, and another order would have others.", "The couplings are from the energies of collinear orders, with the relaxed crystal held. 11 runs were made, in cells of up to 24 atoms. The k-meshes have 24 to 48 points.", "The Curie–Weiss temperature is much rougher than an ordering temperature, and can have the wrong sign where couplings compete.", "With the same couplings, quantum spins S would have mean-field and Curie–Weiss temperatures (S + 1)/S times as large as these classical ones.", "With a U the couplings and magnons may still be too strong. Classical spins order too low, which can hide that in the temperature.", "The remaining notes are on the crystal's structure and ground state.", "The ground state's moments on uranium are the spins alone, without the orbital moments that spin–orbit coupling brings. The real moments on uranium, and their order, may be quite different, or they may vanish.", "The ground state's two gaps alone don't show whether spin–orbit coupling has inverted the bands.", "In our tests on UO₂, CeO₂ and CeF₃, the gap in r²SCAN+U was about 1 to 3 eV too narrow (against the measured gaps in Chen and Kaltsoyannis, J. Phys. Chem. C 126, 11426, 2022; Lukens et al., Chemical Science, 2023; and Itoh et al., Journal of Luminescence, 2009).", "r²SCAN+U can choose the wrong magnetic order, or give one to a crystal that really has none."], "caution": "Some of these results are doubtful; see the notes after them.", "structure": {"cell": {"a": 8.258, "b": 14.047, "c": 6.854, "beta": 103.13}, "sites": [["Rb", "4e", 0, 0.1444, 0.25], ["U", "4e", 0, 0.4985, 0.25], ["Cl", "8f", 0.0869, 0.3436, 0.5264], ["Cl", "8f", 0.2251, 0.0506, 0.9283]], "relaxed_in": "r²SCAN+U (U = 1 eV on uranium)", "starting_structure": "a calculated one from the Alexandria database"}, "values": {"curie_temperature_K": null}, "ground_state": {"method": "r²SCAN+U", "program": "dft", "energy_above_hull_meV_per_atom": 86, "magnetic_order": "ferromagnetic", "kind_of_order_is_decided_in_this_method": false}, "notes_on_the_results": {"notes": ["Because of the f moments of U, none of the figures below is given as a value.", "They are fitted to E = −Σ J e·e over pairs of unit vectors, so a positive J favours parallel spins. There are 3 couplings, out to 8.1 Å, which take in those of longer bonds. Of the couplings, 1 is too small to tell from none, and taken as none. The fit misses the energies by 0.10 meV per spin, where those energies span 130 meV per spin. The spins are U 3.0 μB, by the orders' net moments. Spin–orbit coupling is left out, and the functional describes the f moments of U badly, so what follows may be far from the truth.", "The chief couplings in meV, each with the first atom's number of such neighbours: U–U +65.9 (2 at 3.43 Å), +14.5 (2 at 6.85 Å).", "All of one atom's couplings add up to: U +161 meV.", "In the model this order is stable against every small turn, so no spiral, canting or other order lies lower.", "In a classical Monte Carlo (UppASD) it orders at 21 K, against 622 K in mean field. Its couplings of over a twentieth of the strongest join the spins only into chains. The Monte Carlo's figure then rests on what little holds the order together, and on the shape of the sample that was simulated, so it isn't given as a value. Whether and where the real crystal orders would also depend on quantum fluctuations and on the anisotropy, which is left out. The Curie–Weiss temperature is +622 K for these classical spins.", "Magnons, by UppASD's linear spin-wave theory without anisotropy: their band is 176 meV wide, and some spins twist almost freely, at least in one direction, so no stiffness is given for the long waves.", "The remaining notes are on the crystal's structure and ground state.", "The magnetic order is undecided, since the lowest states are too close to rank with confidence."]}, "run_times": {"this_property": ["r²SCAN+U single point, 9 runs (24 atoms, 24 k-points, spin-polarised): 51 s to 2.8 min each on 16 vCPUs (Intel Xeon), summing to 13 min.", "r²SCAN+U single point, 2 runs (12 atoms, 48 k-points, spin-polarised): 2.3 to 4.7 min each on 4 vCPUs (Intel Xeon).", "UppASD, classical Heisenberg Monte Carlo temperature scan with the model's ground state and spin waves (2 spins and 4 couplings per cell, supercells of some thousands of spins): 17 s on 16 vCPUs (Intel Xeon).", "Together these used 3.9 vCPU-hours."]}}